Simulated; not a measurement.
{"step": "CH3CH(CH2)NCCH3* → CH3C(CH2)NCCH3* + H*", "face": "CoSi₂(110)", "about": "Part of a network of reactions for the thermal atomic layer deposition of CoSi2 on itself. The slab was cut from the crystal at rev-vdW-DF2's lattice (a = 5.349 Å), and is 7.6 Å thick, with its lowest 60% of atoms held and Co and Si outermost. In rev-vdW-DF2 its surface energy is 16% above that of the lowest face that was tried, (111), at chemical potentials midway between those of the film's equilibria with its two neighbouring solids. In rev-vdW-DF2's tests of this slab with Cl, CO and an adatom, a finer k-mesh than the energies' moved an energy of adsorption by up to 0.03 eV (1.8%), a wider cell (where the site was the same) by 0.02 eV (1.3%), and more held layers by 0.03 eV (1.8%), where the percentages are of those energies' mean size.", "method": "Plane-wave PAW DFT in our DFT code. rev-vdW-DF2 made the structures and vibrations, from starts that learned potentials proposed, and r²SCAN+rVV10, optB88-vdW and RPBE are single points on those structures. optB88-vdW is close kin to rev-vdW-DF2, so their agreement shows little, and RPBE has no dispersion, so it binds large fragments too weakly. A star marks what is adsorbed. Each fragment is alone in its cell on a clean face, where a film that grows is crowded and rough. Energies are electronic, with no zero-point energy unless they say so. The slab is Co30Si60, with its lowest 54 atoms held, in a cell of 1.21 nm² by 25 Å, with a dipole correction. Its k-mesh is 2×2 shifted for structures and 3×3 shifted for energies, which are extrapolated from a Gaussian smearing of 0.2 eV. Each energy had a search for lower electronic states. rev-vdW-DF2's also tested for a magnet, and the other methods have spin only where it found one. Wavenumbers are with the slab held still, so by the reduced mass the stretch of a bond to one of its atoms is too low, by up to about half where that atom is much the lighter. Reactants and products are each at their lowest found, and apart, from runs that aren't among those timed here. Atoms count as bonded within 1.22 times the sum of their covalent radii plus 0.1 Å, and hollows of different stacking aren't told apart.", "search": "The learned potential PET-MAD began 18 scans and 40 guesses with the bonds half made, and refined the lowest, which it also tried at 24 other places. Another learned potential climbed from 32 copies of the lowest tops. DFT tried 3 of the lowest paths, and a lower one may exist. Moves between sites and conformers are taken to be faster than the step. One calculator jumped between all these structures, which is the likely cause of any warning on its trajectory's energy.", "known_errors": ["Against 15 barriers of small molecules on Ru, Rh, Ir and NiAl, derived from measurements (three are those of functionals that match molecular beams, one of them RPBE), the mean absolute error was 0.41 eV (46% of the mean size) in rev-vdW-DF2, 0.50 (55%) in r²SCAN+rVV10, 0.35 (39%) in optB88-vdW and 0.16 (18%) in RPBE. On average rev-vdW-DF2 put the 7 from the gas 0.56 eV (77%) too low, the 5 splittings on the surface 0.29 eV (31%) too low and the 3 recombinations 0.28 eV (22%) too high. In rev-vdW-DF2, 29 differences between them of over 0.2 eV (0.87 on average) were 58% off, and 86% had the right sign. So rev-vdW-DF2 missed our pass mark (0.2 eV and 25%, with differences under 50% off and 85% right in sign). RPBE met it. Trends between faces are barely tested. No measured case had a halogen, a precursor or a large ligand, or was on Mo or a silicide.", "A random 162 steps were searched again on PET-MAD alone, about three times as hard and from another seed. In rev-vdW-DF2 its top was over 0.1 eV lower (about 14% of a typical barrier) in 24, and that much higher in 11. Only 10 of the lower ones were converged saddles that lead to the products, and those were at most 0.5 eV lower.", "As a test of the program alone, VASP made r²SCAN+rVV10 single points on the same structures for 1099 steps of smaller fragments without spin. Its barriers differed from our DFT code's by a mean 0.004 eV (0.6% of their mean size), and by at most 0.03."], "outcome": "The top is a saddle that was converged on DFT's forces, with a negative curvature along its mode. DFT relaxations from its two sides gave the structures before and after it. Those could stop at 0.05 eV/Å, so either may be a shelf and no true minimum.", "top_above_the_reactants_eV": {"rev-vdW-DF2": 0.91, "r²SCAN+rVV10": 0.96, "optB88-vdW": 0.98, "RPBE": 1.15, "range": "0.24 eV, 24% of their mean size (0.07 eV without RPBE)"}, "reaction_energy_eV": {"rev-vdW-DF2": 0.32, "r²SCAN+rVV10": 0.3, "optB88-vdW": 0.33, "RPBE": 0.48, "range": "0.18 eV, 50% of their mean size (0.03 eV without RPBE)", "signs": "agree"}, "rates": {"about": "By transition-state theory, at kT/h over the highest in free energy of the top and the two sides, with no tunnelling, diffusion or count of equivalent paths. Where two fragments meet, a constant is per site, and is to be multiplied by both coverages. The adsorbate's atoms vibrate harmonically on a rigid slab, with imaginary modes and those under 50 cm⁻¹ raised to that, which understates the entropy of what is loosely bound.", "°C": [200, 300, 400], "forward": {"rev-vdW-DF2_zero_point_change_to_the_top_eV": -0.18, "rev-vdW-DF2_prefactor_over_the_top_at_300_°C_per_s": "1.8e+12", "log10_rate_constant_per_s": {"rev-vdW-DF2": [4.5, 5.9, 6.9], "r²SCAN+rVV10": [3.9, 5.4, 6.5], "optB88-vdW": [3.7, 5.3, 6.3], "RPBE": [1.9, 3.8, 5.1], "range": [2.6, 2.1, 1.8], "range_without_RPBE": [0.8, 0.6, 0.6]}}, "backward": {"rev-vdW-DF2_zero_point_change_to_the_top_eV": -0.05, "rev-vdW-DF2_prefactor_over_the_top_at_300_°C_per_s": "5.7e+12", "log10_rate_constant_per_s": {"rev-vdW-DF2": [7.0, 8.0, 8.8], "r²SCAN+rVV10": [6.1, 7.3, 8.1], "optB88-vdW": [6.3, 7.5, 8.3], "RPBE": [6.1, 7.3, 8.1], "range": [0.9, 0.7, 0.7], "range_without_RPBE": [0.9, 0.7, 0.7]}}}, "in_rev-vdW-DF2": {"apart": {"CH3CH(CH2)NCCH3*": "C to 1 Si; N to 1 Si; C to 1 Co", "CH3C(CH2)NCCH3*": "C to 1 Si; N to 1 Co; C to 2 Si", "H*": "H to 1 Co and 1 Si"}, "along_the_path": {"before": {"eV_against_the_top_on_the_structures_mesh": -0.94, "parting_C4–H5_Å": 1.11, "bonded": "C to 1 Si; N to 1 Si; C to 1 Co"}, "top": {"eV_against_the_top_on_the_structures_mesh": 0.0, "parting_C4–H5_Å": 1.49, "bonded": "C to 1 Si; H to 1 Co; N to 1 Si; C to 1 Co and 1 Si"}, "after": {"eV_against_the_top_on_the_structures_mesh": -0.49, "parting_C4–H5_Å": 2.51, "bonded": "C to 1 Si; H to 1 Co and 1 Si; N to 1 Si; C to 1 Co and 1 Si"}}, "at_the_top": {"bonds_to_the_slab_Å": {"C1–Si(s)": [1.93], "H5–Co(s)": [1.67], "N10–Si(s)": [1.85], "C11–Si(s)": [1.93], "C11–Co(s)": [2.0]}, "own_bonds_Å": {"C1–C4": 1.5, "C4–C6": 1.51, "C4–N10": 1.37, "N10–C11": 1.44, "C11–C12": 1.52}, "bader_charge_e": -1.9, "bader_charges_e": {"C1": -0.6, "C4": 0.44, "C6": 0.04, "N10": -1.38, "C11": -0.43, "C12": 0.03}, "work_function_eV": {"clean": 5.09, "with_it": 4.34}, "d_band_centre_of_the_bonded_atoms_when_clean_eV": -1.17, "largest_move_of_a_slab_atom_Å": 0.36, "wavenumbers_cm-1": "611i 111 133 167 176 231 265 284 295 327 375 411 470 530 613 698 741 824 866 907 925 976 990 1042 1051 1072 1119 1175 1234 1344 1349 1372 1396 1408 1421 1435 1443 2919 2932 2940 2976 3006 3010 3015 3035", "structure_Å": "C1 0.00 0.00 1.85; H2 0.46 0.98 2.08; H3 -0.91 -0.13 2.45; C4 0.95 -1.14 2.02; H5 0.29 -2.13 1.12; C6 0.89 -2.01 3.26; H7 1.33 -1.47 4.11; H8 -0.16 -2.23 3.49; H9 1.42 -2.96 3.12; N10 2.13 -0.89 1.39; C11 3.32 -1.70 1.40; C12 4.05 -1.79 2.73; H13 3.44 -2.27 3.51; H14 4.32 -0.78 3.08; H15 4.97 -2.38 2.63; Si(s) -0.50 -0.22 0.00; Co(s) -0.82 -2.64 -0.02; Si(s) 2.38 0.35 0.04; Co(s) 4.41 -0.84 -0.05; Si(s) 3.57 -3.10 0.09"}}, "doubts": ["Some of these results are doubtful; see the notes after them."], "notes_on_the_results": {"doubts": ["CH3C(CH2)NCCH3* moves distant atoms of the slab by up to 0.46 Å, so its energy may include a change of the face itself."]}, "run_times": ["a search for a fragment's poses with the learned potential PET-MAD (105 atoms): 926 s on 16 vCPUs (Intel Xeon).", "a search for a step's saddles with the learned potential PET-MAD (105 atoms): 1,537 s on 16 vCPUs (Intel Xeon).", "rev-vdW-DF2 search for a saddle and its ends in our DFT code, with the learned potential PET-MAD choosing the steps, 2 runs (105 atoms): 607 to 1,302 s each on 16 vCPUs (AMD EPYC, Intel Xeon).", "rev-vdW-DF2 relaxation of a slab in our DFT code (90 atoms): 25 s on 16 vCPUs (AMD EPYC).", "rev-vdW-DF2 single point on a slab in our DFT code, with a search for lower electronic states, 3 runs (90 to 105 atoms): 59 to 470 s each on 16 vCPUs (AMD EPYC, Intel Xeon).", "r²SCAN+rVV10 single point on a slab in our DFT code, with a search for lower electronic states, 2 runs (90 to 105 atoms): 132 to 290 s each on 16 vCPUs (AMD EPYC, Intel Xeon).", "optB88-vdW single point on a slab in our DFT code, with a search for lower electronic states, 2 runs (90 to 105 atoms): 57 to 154 s each on 16 vCPUs (AMD EPYC, Intel Xeon).", "RPBE single point on a slab in our DFT code, with a search for lower electronic states, 2 runs (90 to 105 atoms): 38 to 99 s each on 16 vCPUs (AMD EPYC, Intel Xeon).", "searches for saddles and their ends with a learned potential, and not DFT (105 atoms): 25 s on one shared H100.", "rev-vdW-DF2 force constants of an adsorbate by finite differences in our DFT code, 3 runs (105 atoms): 783 to 998 s each on 16 vCPUs (Intel Xeon)."]}